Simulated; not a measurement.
{"subject": "A step of wet etching: the Si–O bond of Si(OSiH₃)₂(CH₃)–OSiH₃, attacked in water by H₂O₂, keeping its O–O bond, with 3 further water molecules", "context": "The cluster is a free molecule that stands for one site of a low-k organosilicate, with no lattice to hold it. The etchant is met in peroxide baths. Clusters and etchants are crossed systematically, so this needn't be a workable etch, and one step's rate isn't a film's etch rate.", "cluster_smiles": "C[Si:1](O[SiH3])(O[SiH3])[O:2][SiH3]", "etchant_smiles": "[OH:3]O", "numbered_atoms": "1 is the centre, 2 leaves it, and 3 or an atom like it attacks. Protons on N, O, S and halogens are free to move, so the names are of the starting forms.", "total_charge": 0, "method": {"search": "A learned potential (OrbMol-v2), with a correction for the solvent that we fitted to DFT, searched at random for the complexes, intermediates and saddles, with protons passing directly or by way of the other molecules. It kept only paths on which the named etchant breaks the named bond, though a water may bind the centre too, and which leave the cluster's other bonds whole. So an attack by another of the molecules, on another bond or on a capping group may be faster. Most of that search ran on a quicker network that we taught to copy the potential, which then refined the lowest. All structures are closed shells, so no path by way of radicals, or of the solid's own electrons and holes, was searched.", "structures_and_vibrations": "B3LYP-D4 in PySCF, in a C-PCM continuum of water with SMD's radii (but at least 2 Å for metals), then converged the lowest candidates, followed each saddle downhill to both its ends by relaxations in short steps, and gave the vibrations, by differences of its forces. Its basis is def2-SVP on H to F, and def2-TZVP on heavier atoms without the main groups' f functions, with diffuse functions on N, chalcogens and halogens. Every structure, vibration and energy here is from DFT or beyond. ", "energies": "Final energies are single points by PySCF, in the def2-TZVPD basis with density fitting, in SMD's continuum of water at 25 °C, with SMD18's radii for Br and I and at least 2 Å for each metal. Elements past Kr have def2's scalar-relativistic core potentials, and there is no other relativity, no spin–orbit coupling and no counterpoise correction. The second continuum is C-PCM, with 1.2 times the van der Waals radii (1.32 Å for H, and at least 2.4 Å for metals) and no surface tensions. The values in a vacuum are on the same structures. There most ions with two or more negative charges don't bind their last electrons, which only the basis holds in. CCSD(T) is a composite estimate of its basis limit in a vacuum, with ωB97M-V's solvation energy added: Hartree–Fock in quadruple zeta, MP2's correlation extrapolated from triple and quadruple zeta (both by PySCF), and Psi4's DLPNO-CCSD(T) less its local MP2 in triple zeta, with its normal cut-offs, but for a tight one on pairs and looser ones on triples. The bases are jun-cc-pV(n+d)Z for H, B to F and Al to Cl, cc-pwCVnZ for the d block, and aug-cc-pwCVnZ less its highest diffuse shell for the heavier p block, with core potentials from Cu on. The d block's outer cores and the heavier p block's d shells are correlated, and other cores are frozen. On 14 small reactions of ours, the local approximation was 0.014 eV (0.6% of their mean size) from canonical CCSD(T) on average, and at most 0.04 eV (3%), and bound every complex a little too weakly.", "charges_and_bond_orders": "Charges, Wiberg's bond orders (both in intrinsic atomic orbitals) and frontier levels are ωB97M-V's in SMD. Atoms are numbered by their lines in that point's own structure, and angles are in degrees.", "free_energies": "A free energy adds to each method's energy the zero-point and thermal terms of a rigid rotor and harmonic oscillator, with Grimme's free-rotor entropy for soft modes, at 1 mol/L. Each state is the lowest arrangement that was found for it, with no symmetry number or entropy of conformers, so values are for one bond. Changes of conformer and of hydrogen bonds, the moves of protons away from an intermediate's centre or within the reactants' and products' complexes, and a metal's uptake of water are all taken to be fast.", "barriers_and_rates": "The barrier is the largest rise in free energy along the path, from the separate reactants, their complex, or any intermediate that is reached before that rise's top. B3LYP-D4, with estimated thermal terms, judges which minima off the path are so reached. But where such a minimum seemed deep enough to raise the barrier, and its way in lay within about 30 kJ/mol of that top, ωB97M-V at 25 °C settles it for all methods. Every method's barrier is along the path that is lowest by ωB97M-V, which needn't be its own lowest. Rates are Eyring's, with no tunnelling or recrossing. The continuum is that of pure water at 25 °C at every temperature, which is a rough stand-in for a hot or concentrated bath, and its own entropy is counted in the energy. Bringing molecules together costs a gas's entropy here, so a barrier from the separate reactants probably grows too fast with temperature, by roughly 15 kJ/mol in 100 K, and these rates give no reliable activation energy."}, "known_errors": "These calculations missed their check against measurements, in every method. On 31 measured rates of molecules in water, ωB97M-V's barriers are 13 kJ/mol (17%) off on average, which is over a hundredfold in rate. It orders 49 of 53 clearly different pairs of molecules' rates rightly, but its differences are about as far off as the measured ones are large. Against 19 etch rates of Si, Ge and their compounds, each taken as one site's barrier, it's 27 kJ/mol (30%) off, and orders only 16 of 21 clear pairs rightly, so it doesn't predict selectivities. Its 22 activation energies are 30 kJ/mol (51%) too low on average. No molecule tested an oxidation, fluoride's attack on Si, or any bond of Si or Ge but Si–O, and nothing tested HfO₂, ZrO₂, a low-k film or any III–V compound but AlN. For Si–O bonds, ωB97M-V's barriers are 13 kJ/mol (19%) too high on average for four methylsiloxanes with H₃O⁺ and OH⁻, but 30 (30%) too low against six etch rates of silica. In our own tests, three new searches in place of the one, with an earlier and less thorough way of following them up, moved 102 barriers by 4 kJ/mol (6%) on average, 13 of them by over 10, and by at most 26. Converging and vibrating the structures again in a triple-zeta basis on every atom moved 21 smaller cases' barriers by 1.2 kJ/mol (1.4%) on average, and by at most 4. The forces leave out the grid's response. Adding it, on a finer grid, moved 34 structures' free energies by 0.3 kJ/mol on average (0.4% of a typical barrier), and by at most 3.", "separate_reactants": {"about": "The zero of every level is the cluster alone at 1 mol/L, and the etchant together with its waters at 1 mol/L, each in the continuum.", "cluster": {"centre": "Si2", "centre's_charge": 1.84, "centre's_neighbours": [{"atoms": "Si2–O7", "group": "O(Si), which leaves", "length_ang": 1.637, "bond_order": 0.72, "charge": -1.01, "hydrogen_bonds_accepted": 0}, {"atoms": "Si2–C1", "group": "CH₃", "length_ang": 1.834, "bond_order": 0.82, "charge": -0.93, "angle_from_the_leaving_atom": 111}, {"atoms": "Si2–O3", "group": "O(Si)", "length_ang": 1.637, "bond_order": 0.72, "charge": -1.01, "hydrogen_bonds_accepted": 0, "angle_from_the_leaving_atom": 108}, {"atoms": "Si2–O5", "group": "O(Si)", "length_ang": 1.637, "bond_order": 0.72, "charge": -1.01, "hydrogen_bonds_accepted": 0, "angle_from_the_leaving_atom": 108}], "highest_filled_eV": -10.901, "lowest_empty_eV": 0.839}, "etchant_with_its_waters": {"molecules": "H₂O₂ + 3 H₂O", "highest_filled_eV": -10.452}}, "mechanism": "associative: the centre takes a new group, and the bond breaks afterwards", "lowest_path_found": [{"point": "the reactants' complex", "molecules": "Si₄CH₁₂O₃ + H₂O₂ + 3 H₂O", "free_energy_at_25_C_kJ_per_mol": {"ωB97M-V": 32.8, "PBE0-D3(BJ)": 32.4, "r²SCAN-D4": 29.4, "LC-ωPBE-D3(BJ)": 34.8, "ωB97M-V in C-PCM": 34.4}, "energy_without_thermal_terms_by_ωB97M-V_kJ_per_mol": -28.3, "centre": "Si2", "centre's_charge": 1.83, "centre's_neighbours": [{"atoms": "Si2–O7", "group": "O(Si), which leaves", "length_ang": 1.645, "bond_order": 0.71, "charge": -1.0, "hydrogen_bonds_accepted": 1}, {"atoms": "Si2–C1", "group": "CH₃", "length_ang": 1.838, "bond_order": 0.81, "charge": -0.94, "angle_from_the_leaving_atom": 112}, {"atoms": "Si2–O3", "group": "O(Si)", "length_ang": 1.647, "bond_order": 0.7, "charge": -1.0, "hydrogen_bonds_accepted": 1, "angle_from_the_leaving_atom": 107}, {"atoms": "Si2–O5", "group": "O(Si)", "length_ang": 1.62, "bond_order": 0.75, "charge": -1.0, "hydrogen_bonds_accepted": 0, "angle_from_the_leaving_atom": 107}]}, {"point": "saddle 1", "what": "Between the two ends of its descents, Si2–O10 forms, H27 moves from O12 to O13 and H30 moves from O10 to O12.", "unstable_mode_per_cm": "515i", "that_mode_mostly_changes": ["O13–H27", "O12–H27"], "free_energy_at_25_C_kJ_per_mol": {"ωB97M-V": 108.0, "PBE0-D3(BJ)": 103.4, "r²SCAN-D4": 90.1, "LC-ωPBE-D3(BJ)": 108.5, "ωB97M-V in C-PCM": 113.7}, "energy_without_thermal_terms_by_ωB97M-V_kJ_per_mol": 38.6, "note": "By ωB97M-V, with the thermal terms, it lies under a neighbouring minimum, and so is no barrier from that side.", "centre": "Si2", "centre's_charge": 1.75, "centre's_neighbours": [{"atoms": "Si2–O7", "group": "O(Si), which leaves", "length_ang": 1.696, "bond_order": 0.65, "charge": -0.99, "hydrogen_bonds_accepted": 1}, {"atoms": "Si2–C1", "group": "CH₃", "length_ang": 1.874, "bond_order": 0.78, "charge": -0.9, "angle_from_the_leaving_atom": 119}, {"atoms": "Si2–O3", "group": "O(Si)", "length_ang": 1.69, "bond_order": 0.66, "charge": -1.0, "hydrogen_bonds_accepted": 0, "angle_from_the_leaving_atom": 113}, {"atoms": "Si2–O5", "group": "O(Si)", "length_ang": 1.758, "bond_order": 0.53, "charge": -1.02, "hydrogen_bonds_accepted": 0, "angle_from_the_leaving_atom": 92}, {"atoms": "Si2–O10", "group": "O(O)", "length_ang": 1.882, "bond_order": 0.45, "charge": -0.5, "hydrogen_bonds_accepted": 1, "angle_from_the_leaving_atom": 91}], "other_changing_bonds": [{"atoms": "O10–H30", "length_ang": 1.494, "bond_order": 0.2}, {"atoms": "O12–H27", "length_ang": 1.164, "bond_order": 0.47}, {"atoms": "O12–H30", "length_ang": 1.039, "bond_order": 0.63}, {"atoms": "O13–H27", "length_ang": 1.262, "bond_order": 0.37}]}, {"point": "intermediate 1", "what": "an adduct", "molecules": "Si₄CH₁₃O₅⁻ + H₃O⁺ + 2 H₂O", "free_energy_at_25_C_kJ_per_mol": {"ωB97M-V": 110.8, "PBE0-D3(BJ)": 107.7, "r²SCAN-D4": 96.6, "LC-ωPBE-D3(BJ)": 112.7, "ωB97M-V in C-PCM": 116.2}, "energy_without_thermal_terms_by_ωB97M-V_kJ_per_mol": 31.7, "centre": "Si2", "centre's_charge": 1.75, "centre's_neighbours": [{"atoms": "Si2–O7", "group": "O(Si), which leaves", "length_ang": 1.709, "bond_order": 0.62, "charge": -0.97, "hydrogen_bonds_accepted": 1}, {"atoms": "Si2–C1", "group": "CH₃", "length_ang": 1.875, "bond_order": 0.78, "charge": -0.9, "angle_from_the_leaving_atom": 119}, {"atoms": "Si2–O3", "group": "O(Si)", "length_ang": 1.691, "bond_order": 0.66, "charge": -1.0, "hydrogen_bonds_accepted": 0, "angle_from_the_leaving_atom": 114}, {"atoms": "Si2–O5", "group": "O(Si)", "length_ang": 1.766, "bond_order": 0.52, "charge": -1.02, "hydrogen_bonds_accepted": 0, "angle_from_the_leaving_atom": 91}, {"atoms": "Si2–O10", "group": "O(O)", "length_ang": 1.848, "bond_order": 0.48, "charge": -0.52, "hydrogen_bonds_accepted": 1, "angle_from_the_leaving_atom": 92}]}, {"point": "saddle 2", "what": "Between the two ends of its descents, Si2–O7 breaks, H30 moves from O12 to O7 and H33 moves from O13 to O12.", "unstable_mode_per_cm": "553i", "that_mode_mostly_changes": ["O12–H33", "O13–H33"], "free_energy_at_25_C_kJ_per_mol": {"ωB97M-V": 105.8, "PBE0-D3(BJ)": 104.8, "r²SCAN-D4": 89.3, "LC-ωPBE-D3(BJ)": 105.9, "ωB97M-V in C-PCM": 116.0}, "energy_without_thermal_terms_by_ωB97M-V_kJ_per_mol": 37.8, "note": "By ωB97M-V, with the thermal terms, it lies under a neighbouring minimum, and so is no barrier from that side.", "centre": "Si2", "centre's_charge": 1.73, "centre's_neighbours": [{"atoms": "Si2–O7", "group": "O(Si), which leaves", "length_ang": 1.815, "bond_order": 0.47, "charge": -0.99, "hydrogen_bonds_accepted": 1}, {"atoms": "Si2–C1", "group": "CH₃", "length_ang": 1.88, "bond_order": 0.78, "charge": -0.9, "angle_from_the_leaving_atom": 91}, {"atoms": "Si2–O3", "group": "O(Si)", "length_ang": 1.662, "bond_order": 0.68, "charge": -1.0, "hydrogen_bonds_accepted": 0, "angle_from_the_leaving_atom": 92}, {"atoms": "Si2–O5", "group": "O(Si)", "length_ang": 1.693, "bond_order": 0.66, "charge": -1.0, "hydrogen_bonds_accepted": 0, "angle_from_the_leaving_atom": 89}, {"atoms": "Si2–O9", "group": "O(O)", "length_ang": 1.843, "bond_order": 0.48, "charge": -0.54, "hydrogen_bonds_accepted": 1, "angle_from_the_leaving_atom": 172}], "other_changing_bonds": [{"atoms": "O7–H30", "length_ang": 1.576, "bond_order": 0.16}, {"atoms": "O12–H33", "length_ang": 1.218, "bond_order": 0.41}, {"atoms": "O13–H33", "length_ang": 1.203, "bond_order": 0.42}]}, {"point": "the products' complex", "molecules": "Si₃CH₁₀O₄ + SiH₄O + 3 H₂O", "free_energy_at_25_C_kJ_per_mol": {"ωB97M-V": 48.3, "PBE0-D3(BJ)": 47.3, "r²SCAN-D4": 43.1, "LC-ωPBE-D3(BJ)": 51.3, "ωB97M-V in C-PCM": 47.2}, "energy_without_thermal_terms_by_ωB97M-V_kJ_per_mol": -9.9, "centre": "Si2", "centre's_charge": 1.82, "centre's_neighbours": [{"atoms": "Si2–O7", "group": "OH(Si), which leaves", "length_ang": 3.831, "bond_order": 0, "charge": -0.9, "hydrogen_bonds_accepted": 1}, {"atoms": "Si2–C1", "group": "CH₃", "length_ang": 1.832, "bond_order": 0.83, "charge": -0.92}, {"atoms": "Si2–O3", "group": "O(Si)", "length_ang": 1.626, "bond_order": 0.74, "charge": -1.0, "hydrogen_bonds_accepted": 0}, {"atoms": "Si2–O5", "group": "O(Si)", "length_ang": 1.629, "bond_order": 0.74, "charge": -1.01, "hydrogen_bonds_accepted": 0}, {"atoms": "Si2–O9", "group": "O(O)", "length_ang": 1.686, "bond_order": 0.65, "charge": -0.54, "hydrogen_bonds_accepted": 1}]}], "barrier": {"at_25_C_kJ_per_mol": {"ωB97M-V": 110.8, "PBE0-D3(BJ)": 107.7, "r²SCAN-D4": 96.6, "LC-ωPBE-D3(BJ)": 112.7, "ωB97M-V in C-PCM": 116.2}, "range_over_the_methods_kJ_per_mol": 19.6, "that_range_as_percent_of_ωB97M-V's_barrier": 18, "by_ωB97M-V_it_runs": "from the separate reactants to intermediate 1", "its_parts_by_ωB97M-V_kJ_per_mol": {"energy_in_a_vacuum": -16.3, "the_continuum": 48.0, "zero_point_energy": 13.3, "thermal_enthalpy": -7.4, "minus_T_times_entropy": 73.2}, "the_same_rise_by_the_structures'_B3LYP-D4_kJ_per_mol": 114.0}, "rates": [{"celsius": 25, "barrier_by_ωB97M-V_kJ_per_mol": 110.8, "log10_of_the_rate_per_second_with_1_mol_per_L_of_etchant": {"ωB97M-V": -6.6, "PBE0-D3(BJ)": -6.1, "r²SCAN-D4": -4.1, "LC-ωPBE-D3(BJ)": -6.9, "ωB97M-V in C-PCM": -7.6}, "log10_of_the_dilute_rate_constant_from_the_separate_reactants_by_ωB97M-V_L_per_mol_s": -6.6}, {"celsius": 80, "barrier_by_ωB97M-V_kJ_per_mol": 123.7, "log10_of_the_rate_per_second_with_1_mol_per_L_of_etchant": {"ωB97M-V": -5.4, "PBE0-D3(BJ)": -5.0, "r²SCAN-D4": -3.3, "LC-ωPBE-D3(BJ)": -5.7, "ωB97M-V in C-PCM": -6.2}}], "net_reaction": {"about": "That bond's reaction with the neutral reagent, between separate molecules in the continuum with no explicit water, each at 1 mol/L but for water, which is pure. Against eight measured equilibria, ωB97M-V's net reactions are 28 kJ/mol (109%) too favourable for the four in which HF replaces a borate's OH, and 6 (47%) off on average for the rest.", "smiles": "C[Si](O[SiH3])(O[SiH3])O[SiH3] + OO >> C[Si](OO)(O[SiH3])O[SiH3] + O[SiH3]", "free_energy_at_25_C_kJ_per_mol": {"ωB97M-V": 27.1, "PBE0-D3(BJ)": 31.3, "r²SCAN-D4": 25.3, "LC-ωPBE-D3(BJ)": 33.8, "CCSD(T)": 28.0, "ωB97M-V in C-PCM": 27.6}, "energy_without_thermal_terms_by_ωB97M-V_kJ_per_mol": 27.6}, "other_saddles_or_held_points": {"about": "These are the structures' own B3LYP-D4 energies, with no thermal terms, above the reactants' complex. None is on the paths above.", "list": [{"between": ["the products' complex", "an adduct"], "is_a_saddle": true, "energy_kJ_per_mol": 75.6, "changing_bonds_ang": ["Si–O 2.29"]}, {"between": ["intermediate 1", "an adduct"], "is_a_saddle": true, "energy_kJ_per_mol": 83.9, "changing_bonds_ang": ["O–H 1.20", "O–H 1.21"]}, {"between": ["the reactants' complex", "the products' complex"], "is_a_saddle": true, "energy_kJ_per_mol": 102.4, "changing_bonds_ang": ["Si–O 1.91", "O–H 1.26", "O–H 1.17", "O–H 1.03", "O–H 1.52"]}]}, "starts_in_the_search": 10104, "series": ["Si(OSiH₃)₂R–OSiH₃, in which what changes is the group R on the centre", "Si–OSiH₃, with OSiH₃ or CH₃ on the centre, in which what changes is the number of CH₃ groups on the centre", "Si(OSiH₃)₂(CH₃)–OSiH₃ with each etchant"], "structures_ang": {"the separate cluster": ["C -0.436 2.514 -1.015", "Si -0.142 0.832 -0.345", "O -1.552 0.116 0.077", "Si -2.288 -0.923 1.121", "O 0.814 0.897 0.982", "Si 1.932 0.108 1.898", "O 0.594 -0.116 -1.459", "Si 0.783 -1.652 -2.021", "H 0.515 2.979 -1.320", "H -0.908 3.155 -0.255", "H -1.099 2.469 -1.893", "H -1.984 -0.538 2.520", "H -1.806 -2.304 0.877", "H -3.748 -0.852 0.884", "H 2.375 1.025 2.972", "H 1.325 -1.108 2.493", "H 3.090 -0.284 1.059", "H -0.543 -2.267 -2.273", "H 1.557 -1.586 -3.281", "H 1.519 -2.465 -1.022"], "the reactants' complex": ["C 2.714 -1.464 -0.708", "Si 1.061 -0.793 -0.264", "O 1.110 0.840 -0.053", "Si 1.898 1.939 0.916", "O -0.068 -1.074 -1.390", "Si -0.548 -1.380 -2.932", "O 0.506 -1.442 1.142", "Si 0.993 -2.372 2.424", "O -1.263 2.196 2.022", "O -2.138 2.965 1.170", "O -2.150 -0.297 1.527", "O -1.119 2.126 -1.218", "O -3.090 0.189 -1.023", "H 3.451 -1.237 0.079", "H 2.669 -2.557 -0.836", "H 3.069 -1.018 -1.651", "H 1.326 3.272 0.644", "H 1.742 1.565 2.340", "H 3.339 1.928 0.565", "H 0.565 -2.015 -3.679", "H -0.926 -0.112 -3.598", "H -1.709 -2.297 -2.893", "H 2.262 -1.840 2.973", "H -0.077 -2.305 3.443", "H 1.190 -3.772 1.979", "H -1.598 1.261 1.894", "H -3.957 0.620 -1.005", "H -1.769 2.788 0.266", "H -1.320 -0.793 1.397", "H -0.900 2.682 -1.980", "H -0.286 1.678 -0.959", "H -2.529 -0.191 0.620", "H -2.449 0.911 -1.214"], "saddle 1": ["C -0.198 -1.348 -1.916", "Si 0.390 -0.140 -0.610", "O 1.319 1.250 -0.849", "Si 2.946 1.502 -0.744", "O 1.831 -1.053 -0.184", "Si 2.679 -2.403 -0.495", "O -0.231 -0.273 0.963", "Si 0.595 -0.762 2.319", "O -1.058 2.274 -0.576", "O -1.061 0.935 -1.138", "O -2.368 2.502 1.863", "O -3.456 0.194 -0.874", "O -2.892 -0.077 1.455", "H -0.231 -2.363 -1.487", "H -1.185 -1.123 -2.344", "H 0.532 -1.367 -2.743", "H 3.703 0.641 -1.684", "H 3.164 2.919 -1.128", "H 3.460 1.307 0.632", "H 3.888 -2.421 0.368", "H 3.118 -2.461 -1.916", "H 1.889 -3.633 -0.215", "H 0.939 -2.202 2.286", "H 1.812 0.049 2.548", "H -0.347 -0.537 3.443", "H -0.095 2.470 -0.615", "H -3.298 0.003 0.263", "H -1.876 2.494 1.007", "H -3.068 3.164 1.750", "H -2.488 0.494 -1.109", "H -3.617 -0.652 -1.325", "H -1.926 -0.262 1.303", "H -2.871 0.877 1.752"], "intermediate 1": ["C -0.220 -1.345 -1.925", "Si 0.343 -0.116 -0.625", "O 1.283 1.271 -0.856", "Si 2.905 1.527 -0.708", "O 1.786 -1.029 -0.174", "Si 2.667 -2.348 -0.521", "O -0.270 -0.270 0.962", "Si 0.575 -0.829 2.287", "O -1.090 2.281 -0.619", "O -1.100 0.922 -1.134", "O -2.570 2.572 1.658", "O -3.613 0.079 -0.958", "O -2.797 0.044 1.450", "H -0.246 -2.357 -1.490", "H -1.204 -1.130 -2.363", "H 0.518 -1.362 -2.746", "H 3.691 0.664 -1.623", "H 3.131 2.943 -1.094", "H 3.384 1.340 0.682", "H 3.868 -2.367 0.354", "H 3.121 -2.351 -1.938", "H 1.904 -3.605 -0.288", "H 0.889 -2.273 2.198", "H 1.801 -0.041 2.538", "H -0.358 -0.630 3.425", "H -0.126 2.476 -0.660", "H -3.257 -0.035 0.530", "H -1.949 2.579 0.886", "H -2.047 2.865 2.420", "H -2.691 0.392 -1.183", "H -3.713 -0.782 -1.392", "H -1.814 -0.136 1.249", "H -2.800 1.053 1.659"], "saddle 2": ["C -0.561 -0.220 -2.031", "Si 0.534 -0.065 -0.511", "O 2.037 0.622 -0.691", "Si 3.642 0.314 -0.703", "O 0.242 -0.595 1.070", "Si 0.094 0.173 2.517", "O -0.221 1.532 -0.091", "Si 0.408 3.039 -0.243", "O 1.079 -1.786 -0.881", "O 1.982 -2.339 0.116", "O -1.311 -3.018 -0.399", "O -2.750 1.069 0.251", "O -3.113 -1.316 0.441", "H -1.621 -0.282 -1.745", "H -0.327 -1.086 -2.665", "H -0.444 0.697 -2.632", "H 4.128 -0.044 0.653", "H 4.327 1.558 -1.136", "H 3.996 -0.771 -1.652", "H 0.303 -0.855 3.568", "H 1.118 1.234 2.682", "H -1.252 0.765 2.702", "H 1.543 3.279 0.683", "H 0.864 3.316 -1.630", "H -0.673 4.003 0.092", "H -0.411 -2.640 -0.591", "H 1.528 -2.074 0.943", "H -1.167 -3.682 0.293", "H -2.374 -1.930 0.107", "H -1.767 1.308 0.121", "H -3.021 1.470 1.093", "H -3.911 -1.540 -0.066", "H -2.901 -0.136 0.334"], "the products' complex": ["C 1.053 0.234 -2.120", "Si 1.225 -0.431 -0.422", "O 0.142 -1.596 -0.086", "Si -0.195 -2.925 0.830", "O 2.717 -1.009 -0.116", "Si 3.938 -1.162 0.982", "O -2.479 0.530 -0.241", "Si -2.970 -0.767 -1.141", "O 0.952 0.882 0.600", "O 1.008 0.464 1.988", "O 0.329 3.504 0.053", "O -1.841 2.803 -1.428", "O -1.605 0.451 2.336", "H 0.045 0.644 -2.277", "H 1.220 -0.570 -2.855", "H 1.792 1.030 -2.301", "H -1.105 -2.547 1.936", "H -0.850 -3.932 -0.035", "H 1.062 -3.481 1.387", "H 3.498 -2.004 2.119", "H 5.080 -1.805 0.294", "H 4.340 0.175 1.480", "H -3.004 -1.931 -0.227", "H -2.053 -1.031 -2.276", "H -4.334 -0.541 -1.687", "H -2.262 1.397 -0.696", "H 0.024 0.438 2.208", "H 1.065 3.892 -0.445", "H 0.630 2.598 0.289", "H -1.055 3.141 -0.925", "H -2.525 3.482 -1.325", "H -1.945 0.465 1.406", "H -1.896 -0.401 2.695"]}, "run_times": ["search by a learned potential (OrbMol-v2) plus a model of solvation (33 atoms): 1,087 s on 32 vCPUs (AMD EPYC).", "convergence of saddles, with the descents to their ends, by B3LYP-D4 in C-PCM water, in PySCF, 5 runs (33 atoms): 777 to 2,165 s each on 16 vCPUs (AMD EPYC, Intel Xeon).", "relaxation of the lowest candidates by B3LYP-D4 in C-PCM water, in PySCF, 3 runs (33 atoms): 484 to 670 s each on 16 vCPUs (AMD EPYC, Intel Xeon).", "vibrations by B3LYP-D4 in C-PCM water, in PySCF, 5 runs (33 atoms): 795 to 1,377 s each on 32 vCPUs (AMD EPYC, Intel Xeon).", "def2-TZVPD single points in PySCF, in four functionals in SMD water, and in ωB97M-V also in C-PCM and a vacuum, 7 runs (33 atoms): 685 to 1,616 s each on 8 vCPUs (AMD EPYC, Intel Xeon).", "search by a learned potential (OrbMol-v2) plus a model of solvation, 3 runs (13 to 20 atoms): 121 to 353 s each on 16 vCPUs (AMD EPYC).", "relaxation of the lowest candidates by B3LYP-D4 in C-PCM water, in PySCF, 2 runs (18 to 20 atoms): 205 to 282 s each on 8 vCPUs (AMD EPYC, Intel Xeon).", "vibrations by B3LYP-D4 in C-PCM water, in PySCF, 2 runs (18 to 20 atoms): 296 to 328 s each on 16 vCPUs (AMD EPYC, Intel Xeon).", "relaxation of the lowest candidates by B3LYP-D4 in C-PCM water, in PySCF, 3 runs (4 to 13 atoms): 17 to 130 s each on 4 vCPUs (AMD EPYC).", "vibrations by B3LYP-D4 in C-PCM water, in PySCF, 3 runs (4 to 13 atoms): 13 to 184 s each on 4 vCPUs (AMD EPYC, Intel Xeon).", "search by a learned potential (OrbMol-v2) plus a model of solvation, 2 runs (4 to 6 atoms): 18 to 60 s each on 4 vCPUs (AMD EPYC).", "def2-TZVPD single points in PySCF, in four functionals in SMD water, and in ωB97M-V also in C-PCM and a vacuum, 5 runs (4 to 20 atoms): 22 to 327 s each on 4 vCPUs (AMD EPYC, Intel Xeon)."]}